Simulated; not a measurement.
{"formula": "Cs5AmO6", "space_group": "C2/m", "property": "effective masses", "method": {"name": "r²SCAN without spin–orbit coupling or phonons, as the bare bands' conductivity masses, averaged over each edge's carriers at 300 K", "program": "The DFT code and BoltzTraP2 26.3.1"}, "notes": ["A carrier's mass is the harmonic mean over directions.", "The distance to the next band is the least at one k-point, among the states within 0.1 eV of the edge.", "A density-of-states mass is that of one band with both spins which would hold as many carriers.", "The moments are held in their order, which a real crystal may have lost at 300 K. Another order, even of nearly the same energy, can halve or double a heavy mass.", "In reality an actinide's 5f bands are much changed by spin–orbit coupling and by correlation, which are left out, so the figures for any edge that is made of them are only a rough guide.", "Coordinates of k are in the reciprocal axes of the conventional cell.", "The remaining notes are on the crystal's structure and ground state.", "Nearly all the compounds of Am from which the hull is built are copies of like elements' compounds, so a missing competing phase is likelier than usual.", "A partly filled 5f shell has several states in r²SCAN, and a calculation can end in one that is up to 0.1 eV per atom above the lowest, with another gap and another ranking of the magnetic orders. In our tests against measurement, r²SCAN bound trivalent americium too weakly, by about 0.8 eV for each Am atom, and tetravalent by 0.4. So it can make americium divalent where it really isn't.", "r²SCAN puts the filled 5f levels of americium too high and the empty ones too low, so the real gap may be much wider than r²SCAN's, as it was by 1.5 to 2 eV in our tests of three dioxides.", "r²SCAN can choose the wrong magnetic order, or give one to a crystal that really has none."], "caution": "Some of these results are doubtful; see the notes after them.", "values": {"electron_mass_mₑ": 13, "electron_masses_by_direction_mₑ": {"at 3° from [101]": 8.2, "along b": 17, "along [10−1]": 20}, "electron_density_of_states_mass_mₑ": 6.7, "effective_density_of_conduction_states_at_300_K_per_cm3": 4.3e+20, "conduction_bottom_at": "zone-boundary point k = (0, 0, 0.5)", "distance_to_the_next_conduction_band_of_its_spin_eV": 0.0, "distance_to_the_conduction_bottom_of_the_other_spin_eV": 0.97, "hole_mass_mₑ": 13, "hole_masses_by_direction_mₑ": {"along b": 10, "at 16° from the normal to the bc plane": 10, "at 16° from c": 23}, "hole_density_of_states_mass_mₑ": 6.6, "effective_density_of_valence_states_at_300_K_per_cm3": 4.2e+20, "valence_top_at": "near k = (0.32, 1, −0.39)", "distance_to_the_next_valence_band_of_its_spin_eV": 0.85, "distance_to_the_valence_top_of_the_other_spin_eV": 0.93}, "structure": {"cell": {"a": 7.108, "b": 12.308, "c": 6.861, "beta": 109.79}, "sites": [["Cs", "2a", 0, 0, 0], ["Cs", "4g", 0, 0.335, 0], ["Cs", "4h", 0, 0.1664, 0.5], ["Am", "2d", 0, 0.5, 0.5], ["O", "4i", 0.3304, 0, 0.6898], ["O", "8j", 0.1769, 0.3849, 0.682]], "relaxed_in": "r²SCAN", "starting_structure": "a guess, made by putting other elements into another crystal's structure, with its cell estimated from like compounds, by learned potentials and a fit to DFT's volumes"}, "ground_state": {"method": "r²SCAN", "program": "dft", "energy_above_hull_meV_per_atom": 0, "magnetic_order": "ferromagnetic", "kind_of_order_is_decided_in_this_method": false}, "notes_on_the_results": {"notes": ["HSE06 puts the valence top at zone-boundary point k = (0, 1, 0), so the holes' masses may differ from these.", "The gap of these bands, 0.50 eV, is well under HSE06's, 1.88, so their edges may be other states than the real ones, or have other shapes.", "The remaining notes are on the crystal's structure and ground state.", "The ground state's moments on americium are the spins alone, without the orbital moments that spin–orbit coupling brings. The real moments on americium, and their order, may be quite different, or they may vanish.", "The magnetic order is undecided, since the lowest states are too close to rank with confidence.", "The gap depends on the order: in r²SCAN and on the same k-points, another state, with opposed spins and no net moment, has a gap that is 0.08 eV wider.", "Spin–orbit coupling takes the ground state's largest spin moment from 2.48 to 0.23 μB."], "on_the_method": {"known_error": "We have no test on magnets or on bands as narrow as its electrons' and holes', whose masses depend strongly on the functional, and whose real carriers often hop as small polarons."}}, "run_times": {"this_property": ["r²SCAN single point with band energies, 5 runs (12 atoms, 162 k-points, spin-polarised): from 40 s (bands at 1 k-point) to 81 s (bands at 320 k-points) on 16 vCPUs (Intel Xeon), summing to 5.2 min.", "BoltzTraP2, band interpolation and Boltzmann transport (12 atoms, 3 bands, 319 irreducible k-points): 4 s on 4 vCPUs (AMD EPYC).", "Together these used 84 vCPU-minutes."]}}